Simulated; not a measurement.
{"formula": "Sr2PtAu", "space_group": "Amm2", "property": "plasma frequency and Fermi velocity", "method": {"name": "r²SCAN", "program": "The DFT code and BoltzTraP2 26.3.1", "known_error": "In our tests on 28 metals, its plasma frequencies missed the measured ones by 13% in the median and were mostly too high, most of all in the magnets Fe and FeSn, at 1.7 and 2.6 times the measured."}, "notes": ["BoltzTraP2 interpolated the bands from 318 irreducible k-points. The sums over the Fermi surface are at 300 K, without spin–orbit coupling. The plasma frequency is Drude's, unscreened. All electrons are taken to have one mean free path λ, which isn't calculated. Correlations that make electrons heavier are left out."], "caution": "The crystal's structure or ground state is in some doubt; see the notes after the results.", "values": {"plasma_frequency_eV": 4.11, "rms_fermi_velocity_1e5_m_per_s": 6.69, "resistivity_times_mean_free_path_1e-16_ohm_m2": 20.9, "lowest_plasma_frequency_eV": 3.2, "highest_plasma_frequency_eV": 4.92, "resistivity_times_mean_free_path_along_best_axis_1e-16_ohm_m2": 15.5, "resistivity_times_mean_free_path_along_worst_axis_1e-16_ohm_m2": 35.3}, "structure": {"cell": {"a": 4.58, "b": 4.271, "c": 11.368}, "sites": [["Sr", "2a", 0, 0, 0], ["Sr", "2b", 0.5, 0, 0.2789], ["Pt", "2a", 0, 0, 0.7155], ["Au", "2b", 0.5, 0, 0.5653]], "relaxed_in": "r²SCAN", "starting_structure": "a calculated one from the Alexandria database"}, "ground_state": {"method": "r²SCAN", "program": "dft", "energy_above_hull_meV_per_atom": 8, "magnetic_order": "none"}, "notes_on_the_results": {"notes": ["The plasma frequency is 4.92 eV along a, 4.02 along b and 3.20 along c, with a root mean square of 4.11. On their own k-mesh, these sums have 0.40 states per eV and atom at the Fermi level.", "The resistivity times λ is 15.5 × 10⁻¹⁶ Ω m² along a, 19.9 along b and 35.3 along c, with a harmonic mean of 20.9.", "The remaining notes are on the crystal's structure and ground state.", "The crystal lies 8 meV per atom above another structure of this formula, one from Alexandria in space group P2_1/m."]}, "run_times": {"this_property": ["r²SCAN single point with band energies, 3 runs (4 atoms, 420 k-points): from 12 s (bands at 318 k-points) to 41 s (bands at 320 k-points) on 4 vCPUs, summing to 82 s.", "BoltzTraP2, band interpolation and Boltzmann transport, 2 runs (4 atoms, 2 bands): 7 s (132 irreducible k-points) and 7 s (318 irreducible k-points) on 4 vCPUs (AMD EPYC).", "Together these used 6.4 vCPU-minutes."]}}